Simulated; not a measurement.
{"material": "amorphous SiO₂/largely crystalline HfO₂ with an oxide layer of W, at 3.6×10¹⁴ cations/cm²", "family": "thinner and thicker dipole layers between amorphous silica and largely crystalline hafnia", "design": {"dopant": "W", "codopant": null, "share": 50, "cations": 4}, "added_cations_1e14_per_cm2": {"W": 3.63}, "method": "Learned potentials made this structure. NEP89 quenched the two films, and PET-MAD relaxed them, and then, with every mass set to 25 u, melted the middle of the stack at 5000 K, held it at 3200 K for 4.5 ps, cooled it to 1400 K in 9 ps and then to 100 K, and relaxed it. r²SCAN at 500 eV (PAW, Γ point, dipole correction) then relaxed it for up to 12 steps, towards 0.12 eV/Å. Atoms tagged 0 stayed where the potentials put them, and those tagged 2 moved as one body. The undoped stacks' and crystalline oxides' values were calculated beforehand in the DFT code, with the same PAW files. A threshold shift is the vacuum step of a blank, which is the same stack with a layer of HfO₂, less this stack's. The blank's layer has as many cations as this one. What HSE06 adds to the blank is taken from a blank with eight. No cell was tested for whether bonds still join the silica to the hafnia.", "check_against_measurements": "At this dose the method failed its check. With La, Al and Y, mean shifts from the blank were 0.165 V off, where predicting no shift gives 0.166, though the three came out in the measured order. From the stack with no layer, which wasn't the check's zero, they were 0.05 V off. The measured values were interpolated or scaled from other doses, and the other elements and quantities are unchecked at this one. No measured shift was compared for W.", "limits": "There is no silicon channel, gate metal or fixed charge, and the layer was put at the interface by hand. The potentials have no explicit long-range electrostatics. PET-MAD's energies favour large dipoles more than r²SCAN's do, so it probably exaggerates differences between layers. The slab's free faces can set its gap. The melt's height is fixed by an assumed volume for each oxide, which the added thickness mostly repeats.", "note": "This is one small glass. Its step scatters from glass to glass by 0.6 to 1.2 V, depending on the layer, so only the mean of many is a prediction. A state's shares are as the DFT code divides it among the atoms, and another division would give other shares.", "zero_of_the_shifts": "The blank only adds HfO₂ to HfO₂, which should shift nothing, yet its vacuum step lies 0.21 ± 0.05 V from that of the stack with no layer, for an unknown cause. So the zero of these shifts is unsure by about that much, and those from the blank were mostly more negative than the measured ones. This layer's mean shift is negative from the blank and positive from the stack with no layer, so the calculation doesn't show which way it moves a threshold.", "threshold_shift_of_all_cells_V": {"mean": -0.189, "standard_error": 0.075, "cells": 126, "mean_from_the_stack_with_no_layer": 0.023}, "r2SCAN": {"vacuum_step_hafnia_less_silica_eV": -1.733, "slab_gap_eV": 2.393, "highest_filled_state_shares": {"Si": 0.0, "O": 0.94, "Hf": 0.05, "W": 0.0}, "lowest_empty_state_shares": {"Si": 0.0, "O": 0.33, "Hf": 0.03, "W": 0.64}, "threshold_shift_V": 0.202, "largest_force_left_eV_per_angstrom": 0.115, "dopants": {"W": {"effective_coordination_number": 4.04, "oxygen_bond_angstrom": 1.811, "share_of_its_oxygens_on_Si": 0.0, "share_of_its_oxygens_on_Hf": 0.69}}, "Si_O_Si_bridges": 48, "oxygens_on_one_Si": 0, "O_O_bonds": 0}, "structure_from_the_learned_potentials": {"cell_angstrom": [10.5, 10.5, 29.0], "elements": "Si O O Si O O O O O O O O O O Si O O O O Si O Si O Si O O O Si O O Si O Si Si O O O O O Si O O Si Si Si Si Si O O O O O O Si Si O O O Si Si Si Si O O O O O O Si Si O O O O Hf O O Hf Hf O O Hf O O O O O Hf Hf O O Hf Hf O O Hf O O O O O Hf O O O Hf Hf Hf O O Hf O O O Hf O O O O O O O O Hf O Hf Hf Hf Hf O O O O O O O O Hf Hf Hf Hf O O O W W O O O O O O O O O W O O W O", "tags": "1001111100110100100000001010110110011001000101000001100100111100111110012212212222211111122211212111212122211212122211221122112121112212122211111111111111111111", "positions_angstrom": [[5.386, 5.221, 10.076], [6.033, 1.217, 6.476], [3.886, 8.082, 8.792], [3.185, 4.353, 11.967], [1.294, 1.212, 12.107], [0.198, 6.67, 11.913], [10.276, 0.418, 9.981], [6.749, 4.496, 10.606], [4.447, 2.524, 8.202], [1.002, 2.716, 5.439], [3.406, 2.871, 12.581], [7.595, 2.165, 11.413], [8.086, 0.843, 8.162], [1.301, 7.856, 9.793], [3.244, 1.565, 8.732], [6.092, 9.52, 8.008], [1.575, 4.5, 11.854], [9.304, 9.105, 8.211], [6.905, 5.936, 6.204], [1.547, 9.244, 6.043], [5.449, 5.414, 8.455], [9.769, 4.477, 8.672], [0.288, 3.91, 7.571], [2.596, 6.413, 6.166], [6.5, 0.03, 12.562], [10.462, 9.365, 5.764], [7.902, 10.129, 10.406], [6.982, 0.121, 7.178], [3.875, 5.558, 12.946], [4.005, 4.46, 10.553], [2.14, 1.703, 6.054], [9.25, 4.33, 11.759], [4.243, 7.025, 12.157], [4.805, 9.402, 8.979], [7.857, 9.764, 6.11], [8.837, 3.363, 9.401], [2.77, 7.532, 11.771], [8.753, 5.523, 7.981], [1.642, 5.239, 5.568], [2.872, 1.504, 11.871], [5.622, 3.816, 6.303], [9.032, 7.354, 6.147], [8.516, 5.862, 6.417], [7.793, 0.578, 11.735], [4.952, 2.414, 6.652], [0.127, 0.217, 11.595], [9.152, 8.893, 6.575], [4.192, 6.049, 6.146], [2.104, 0.169, 5.502], [2.278, 7.878, 5.461], [9.487, 4.816, 5.556], [2.929, 1.807, 10.273], [0.66, 9.232, 11.876], [5.515, 5.344, 6.819], [2.284, 7.912, 8.543], [5.212, 9.512, 10.524], [2.138, 6.531, 7.721], [2.01, 1.713, 7.69], [8.948, 10.378, 9.176], [1.222, 7.815, 11.404], [0.14, 5.133, 11.399], [8.091, 3.595, 10.832], [3.814, 0.082, 8.57], [1.738, 9.137, 7.646], [0.179, 5.186, 9.785], [9.255, 0.46, 12.445], [5.232, 6.621, 10.925], [3.828, 0.273, 12.341], [5.116, 9.799, 12.106], [0.465, 4.179, 5.981], [3.65, 2.209, 5.704], [4.964, 8.358, 18.601], [7.365, 10.061, 23.495], [2.117, 3.05, 23.512], [7.17, 8.018, 19.315], [2.118, 10.054, 23.5], [4.561, 6.546, 23.561], [3.033, 8.224, 19.536], [5.99, 3.05, 22.02], [9.805, 3.053, 23.558], [7.365, 3.057, 23.488], [0.745, 10.055, 22.028], [9.806, 6.557, 23.552], [0.972, 6.44, 19.96], [3.027, 7.048, 16.29], [5.367, 6.45, 15.255], [3.614, 10.3, 19.406], [5.011, 3.238, 17.672], [7.415, 4.845, 19.363], [2.117, 6.557, 23.51], [4.561, 3.044, 23.556], [0.747, 3.056, 22.037], [2.518, 4.842, 19.384], [9.187, 1.121, 18.337], [10.13, 4.804, 21.743], [5.072, 10.222, 17.885], [2.153, 8.302, 21.548], [0.696, 9.991, 16.297], [6.61, 10.076, 19.606], [0.946, 10.325, 19.928], [7.402, 8.304, 21.543], [10.247, 6.701, 18.447], [10.128, 8.306, 21.737], [1.48, 8.351, 18.175], [2.156, 4.807, 21.555], [8.66, 8.305, 23.125], [3.409, 1.297, 23.133], [7.482, 1.534, 19.416], [6.521, 4.439, 17.692], [7.403, 4.812, 21.539], [2.452, 1.445, 19.532], [4.56, 10.047, 23.559], [9.185, 8.627, 18.569], [9.806, 10.055, 23.551], [8.656, 1.305, 23.122], [7.4, 1.305, 21.537], [10.343, 3.099, 16.165], [6.187, 6.436, 19.967], [10.129, 1.308, 21.738], [4.874, 1.298, 21.737], [3.567, 6.426, 19.81], [7.774, 7.878, 14.661], [4.879, 4.801, 21.746], [3.409, 8.296, 23.134], [6.226, 3.08, 19.922], [3.778, 5.153, 15.61], [8.657, 4.804, 23.125], [10.446, 10.067, 18.266], [5.991, 10.05, 22.026], [1.013, 3.016, 19.889], [6.208, 1.435, 17.858], [1.572, 8.168, 14.27], [2.153, 1.309, 21.549], [4.877, 8.298, 21.743], [8.645, 6.468, 19.606], [7.367, 6.556, 23.504], [0.252, 6.948, 16.356], [0.748, 6.555, 22.034], [5.996, 6.551, 22.031], [3.412, 4.798, 23.139], [10.247, 3.153, 18.238], [9.306, 5.038, 17.476], [2.222, 1.545, 14.81], [4.712, 3.462, 15.717], [0.052, 4.878, 15.815], [6.521, 7.736, 15.802], [3.612, 3.045, 19.372], [3.152, 9.623, 16.227], [4.931, 8.34, 12.866], [1.078, 4.811, 17.973], [8.727, 3.27, 19.514], [7.266, 7.277, 17.367], [3.69, 4.844, 17.585], [9.565, 5.174, 14.472], [1.778, 4.88, 15.173], [2.234, 0.734, 16.292], [5.896, 9.418, 16.173], [1.236, 1.479, 17.796], [1.691, 8.14, 15.968], [3.703, 1.348, 17.283]]}, "structure_after_r2SCAN": {"cell_angstrom": [10.5, 10.5, 29.0], "elements": "Si O O Si O O O O O O O O O O Si O O O O Si O Si O Si O O O Si O O Si O Si Si O O O O O Si O O Si Si Si Si Si O O O O O O Si Si O O O Si Si Si Si O O O O O O Si Si O O O O Hf O O Hf Hf O O Hf O O O O O Hf Hf O O Hf Hf O O Hf O O O O O Hf O O O Hf Hf Hf O O Hf O O O Hf O O O O O O O O Hf O Hf Hf Hf Hf O O O O O O O O Hf Hf Hf Hf O O O W W O O O O O O O O O W O O W O", "tags": "1001111100110100100000001010110110011001000101000001100100111100111110012212212222211111122211212111212122211212122211221122112121112212122211111111111111111111", "positions_angstrom": [[5.394, 5.218, 10.071], [6.033, 1.217, 6.476], [3.886, 8.082, 8.792], [3.186, 4.377, 11.962], [1.297, 1.233, 12.112], [0.195, 6.689, 11.896], [10.282, 0.405, 9.99], [6.734, 4.459, 10.598], [4.447, 2.524, 8.202], [1.002, 2.716, 5.439], [3.42, 2.894, 12.562], [7.621, 2.149, 11.408], [8.086, 0.843, 8.162], [1.279, 7.874, 9.777], [3.244, 1.565, 8.732], [6.092, 9.52, 8.008], [1.577, 4.528, 11.877], [9.304, 9.105, 8.211], [6.905, 5.936, 6.204], [1.547, 9.244, 6.043], [5.449, 5.414, 8.455], [9.769, 4.477, 8.672], [0.288, 3.91, 7.571], [2.596, 6.413, 6.166], [6.512, 0.022, 12.56], [10.462, 9.365, 5.764], [7.911, 10.121, 10.405], [6.982, 0.121, 7.178], [3.928, 5.567, 12.946], [3.991, 4.496, 10.545], [2.14, 1.703, 6.054], [9.24, 4.337, 11.744], [4.27, 7.03, 12.124], [4.805, 9.402, 8.979], [7.857, 9.764, 6.11], [8.839, 3.357, 9.392], [2.795, 7.474, 11.686], [8.753, 5.523, 7.981], [1.642, 5.239, 5.568], [2.876, 1.521, 11.868], [5.622, 3.816, 6.303], [9.032, 7.354, 6.147], [8.516, 5.862, 6.417], [7.809, 0.563, 11.736], [4.952, 2.414, 6.652], [0.146, 0.212, 11.601], [9.152, 8.893, 6.575], [4.192, 6.049, 6.146], [2.104, 0.169, 5.502], [2.278, 7.878, 5.461], [9.487, 4.816, 5.556], [2.922, 1.818, 10.27], [0.729, 9.243, 11.895], [5.515, 5.344, 6.819], [2.284, 7.912, 8.543], [5.221, 9.513, 10.52], [2.138, 6.531, 7.721], [2.01, 1.713, 7.69], [8.951, 10.376, 9.177], [1.24, 7.816, 11.385], [0.133, 5.144, 11.404], [8.092, 3.583, 10.822], [3.814, 0.082, 8.57], [1.738, 9.137, 7.646], [0.186, 5.171, 9.79], [9.269, 0.432, 12.449], [5.285, 6.621, 10.919], [3.839, 0.289, 12.323], [5.121, 9.81, 12.095], [0.465, 4.179, 5.981], [3.65, 2.209, 5.704], [5.331, 8.298, 18.5], [7.781, 9.991, 23.41], [2.533, 2.98, 23.427], [7.567, 7.956, 19.214], [2.534, 9.984, 23.415], [4.977, 6.476, 23.476], [3.399, 8.13, 19.43], [6.406, 2.98, 21.936], [10.221, 2.983, 23.473], [7.781, 2.987, 23.403], [1.161, 9.985, 21.943], [10.222, 6.487, 23.467], [1.387, 6.388, 19.865], [3.35, 6.978, 16.223], [5.677, 6.418, 15.146], [3.96, 10.216, 19.282], [5.35, 3.171, 17.489], [7.747, 4.771, 19.266], [2.533, 6.487, 23.426], [4.977, 2.974, 23.471], [1.163, 2.986, 21.952], [2.904, 4.764, 19.277], [9.56, 1.04, 18.27], [10.546, 4.734, 21.658], [5.445, 10.164, 17.804], [2.569, 8.232, 21.463], [1.036, 9.912, 16.206], [6.982, 10.009, 19.524], [1.32, 10.248, 19.844], [7.818, 8.234, 21.458], [10.632, 6.603, 18.355], [10.544, 8.236, 21.652], [1.821, 8.272, 18.077], [2.572, 4.737, 21.47], [9.076, 8.235, 23.04], [3.825, 1.227, 23.048], [7.851, 1.47, 19.324], [6.858, 4.368, 17.588], [7.819, 4.742, 21.454], [2.826, 1.37, 19.447], [4.976, 9.977, 23.474], [9.547, 8.558, 18.503], [10.222, 9.985, 23.466], [9.072, 1.235, 23.037], [7.816, 1.235, 21.452], [10.708, 3.016, 16.078], [6.581, 6.383, 19.876], [10.545, 1.238, 21.653], [5.29, 1.228, 21.652], [3.966, 6.342, 19.683], [8.045, 7.866, 14.529], [5.295, 4.731, 21.661], [3.825, 8.226, 23.049], [6.62, 3.017, 19.857], [4.09, 5.111, 15.462], [9.073, 4.734, 23.04], [10.813, 9.982, 18.186], [6.407, 9.98, 21.941], [1.392, 2.935, 19.796], [6.566, 1.386, 17.781], [1.902, 8.088, 14.185], [2.569, 1.239, 21.464], [5.293, 8.228, 21.658], [9.028, 6.369, 19.482], [7.783, 6.486, 23.419], [0.57, 6.868, 16.253], [1.164, 6.485, 21.949], [6.412, 6.481, 21.946], [3.828, 4.728, 23.054], [10.624, 3.065, 18.144], [9.66, 4.972, 17.335], [2.517, 1.463, 14.71], [5.035, 3.428, 15.553], [0.35, 4.799, 15.709], [6.831, 7.699, 15.705], [3.987, 2.958, 19.244], [3.481, 9.535, 16.096], [4.92, 8.35, 12.85], [1.411, 4.748, 17.909], [9.09, 3.213, 19.374], [7.619, 7.242, 17.258], [4.013, 4.757, 17.45], [9.893, 5.037, 14.333], [2.085, 4.822, 15.101], [2.59, 0.646, 16.186], [6.194, 9.376, 16.06], [1.612, 1.384, 17.707], [2.014, 8.062, 15.88], [4.078, 1.272, 17.136]]}, "run_times": ["melt and quench of 2 cells with the learned potential PET-MAD, 64 runs (160 atoms): 2,167 to 4,503 s each on 4 vCPUs (AMD EPYC, Intel Xeon).", "r²SCAN relaxation, 128 runs (160 atoms): 120 to 863 s each on 16 vCPUs (AMD EPYC, Intel Xeon).", "HSE06 single point, 4 runs (160 atoms): 440 to 1,287 s each on 16 vCPUs (AMD EPYC, Intel Xeon)."]}